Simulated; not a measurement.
{"material": "Ir(111) on MoN(10−11) (δ-MoN structure)", "family": "metal films on ceramics with which they would react", "design": {"metal": "Ir(111)", "substrate": "MoN(10-11)"}, "interface": "Ir(111) on MoN(10−11) (δ-MoN structure)", "metal_structure": "fcc", "model": "A clean film on a clean face, at 0 K. It is strained to a common cell with at least six of its atoms to a layer, and never to a smaller one or a multiple of that, even where the two lattices match, so it usually meets the face at many different sites. The work of adhesion is the work to part them, or twice the metal's surface energy if that is less. The contact angle follows from it by the Young–Dupré equation.", "method": "r²SCAN+rVV10 with PAW at 450 eV, in the DFT code. The learned potential PET-MAD searched for the face's reconstruction and the film's placing, and DFT relaxed the lowest that it found, with the ceramic's lower half held and the film's outer layers rigid. There is no dipole correction. Each material's crystal and surface energy, and an insulator's band edges, were calculated once beforehand, and aren't among this design's timed runs.", "check_against_measurements": {"summary": "This method failed its check. On 45 pairs that would react, changes in the work of adhesion were 1.3 J/m² from those of liquid drops, mostly read at second hand, where 0.45 was allowed and predicting none gives 0.94. Under half of the large changes had the right sign. The drops' works were divided by 0.78, for temperature. A real drop lies on the products of its reaction, while this film lies on the unreacted crystal. The angle was not scored, and the height and any barrier are unchecked.", "properties": {}}, "work_of_adhesion_J_per_m2": 3.76, "work_to_part_J_per_m2": 3.76, "work_to_part_before_sides_relax_J_per_m2": 4.29, "work_to_part_by_PET_MAD_J_per_m2": 2.82, "given_back_as_sides_relax_J_per_m2": {"film": 0.19, "ceramic": 0.33}, "contact_angle_degrees": 73, "metal_surface_energy_J_per_m2": 2.91, "ceramic_surface_energy_mean_of_both_faces_J_per_m2": 2.66, "first_layer_above_highest_ceramic_atom_angstrom": 1.99, "first_layer_to_nearest_ceramic_atom": {"Ir–N": {"least_angstrom": 2.05, "mean_angstrom": 2.68, "film_atoms": 20, "film_atoms_near_the_least": 6, "near_means_within_angstrom": 0.35}, "Ir–Mo": {"least_angstrom": 2.49, "mean_angstrom": 2.74, "film_atoms": 20, "film_atoms_near_the_least": 15, "near_means_within_angstrom": 0.35}}, "in_the_top_angstrom_of_a_cell_of_the_bare_face": "4 N and 4 Mo", "area_angstrom2": 128.8, "film_principal_strains": [0.0514, -0.0379], "angle_as_laid_between_film_shortest_in_plane_bond_and_face_shortest_repeat_degrees": 16.2, "k_mesh": [2, 2, 1], "crystals": ["MoN is indexed in P63mc, with a = 5.723 Å, c = 5.630 Å, as DFT relaxed it. It started from the Crystallography Open Database's entry 1532798, which PET-MAD relaxed first."], "structure_relaxed_by_PET_MAD": {"cell_angstrom": [[-10.068, 5.347, 0.0], [-3.948, -10.695, 0.0], [0.0, 0.0, 29.612]], "elements": ["N", "N", "N", "N", "N", "N", "Mo", "Mo", "Mo", "Mo", "Mo", "Mo", "Mo", "Mo", "Mo", "Mo", "Mo", "Mo", "N", "N", "N", "N", "N", "N", "N", "N", "N", "N", "N", "N", "Mo", "Mo", "Mo", "Mo", "Mo", "Mo", "Mo", "Mo", "Mo", "Mo", "Mo", "Mo", "N", "N", "N", "N", "N", "N", "N", "N", "N", "N", "N", "N", "Mo", "Mo", "Mo", "Mo", "Mo", "Mo", "Mo", "Mo", "Mo", "Mo", "Mo", "Mo", "N", "N", "N", "N", "N", "N", "N", "N", "N", "N", "N", "N", "Mo", "Mo", "Mo", "Mo", "Mo", "Mo", "Mo", "Mo", "Mo", "Mo", "Mo", "Mo", "N", "N", "N", "N", "N", "N", "N", "N", "N", "N", "N", "N", "Mo", "Mo", "Mo", "Mo", "Mo", "Mo", "Mo", "Mo", "Mo", "Mo", "Mo", "Mo", "N", "N", "N", "N", "N", "N", "N", "N", "N", "N", "N", "N", "Mo", "Mo", "Mo", "Mo", "Mo", "Mo", "Mo", "Mo", "Mo", "Mo", "Mo", "Mo", "N", "N", "N", "N", "N", "N", "Ir", "Ir", "Ir", "Ir", "Ir", "Ir", "Ir", "Ir", "Ir", "Ir", "Ir", "Ir", "Ir", "Ir", "Ir", "Ir", "Ir", "Ir", "Ir", "Ir", "Ir", "Ir", "Ir", "Ir", "Ir", "Ir", "Ir", "Ir", "Ir", "Ir", "Ir", "Ir", "Ir", "Ir", "Ir", "Ir", "Ir", "Ir", "Ir", "Ir", "Ir", "Ir", "Ir", "Ir", "Ir", "Ir", "Ir", "Ir", "Ir", "Ir", "Ir", "Ir", "Ir", "Ir", "Ir", "Ir", "Ir", "Ir", "Ir", "Ir", "Ir", "Ir", "Ir", "Ir", "Ir", "Ir", "Ir", "Ir", "Ir", "Ir", "Ir", "Ir", "Ir", "Ir", "Ir", "Ir", "Ir", "Ir", "Ir", "Ir"], "positions_angstrom": [[-11.019, -1.142, 5.5], [-8.979, -6.489, 5.5], [-2.991, -1.142, 5.5], [-10.013, -3.822, 5.52], [-4.025, 1.526, 5.52], [-1.985, -3.822, 5.52], [-7.929, -3.026, 5.948], [-5.889, -8.374, 5.948], [-9.969, 2.321, 5.948], [-2.791, -5.67, 5.96], [-10.819, -5.67, 5.96], [-4.831, -0.323, 5.96], [-11.844, -2.978, 5.959], [-5.856, 2.369, 5.959], [-3.816, -2.978, 5.959], [-8.965, -0.358, 5.964], [-6.925, -5.705, 5.964], [-0.937, -0.358, 5.964], [-12.954, -4.945, 6.04], [-6.966, 0.403, 6.04], [-4.926, -4.945, 6.04], [-3.917, -7.618, 6.036], [-7.997, 3.076, 6.036], [-5.957, -2.271, 6.036], [-7.985, -4.558, 7.403], [-1.997, 0.79, 7.403], [-10.025, 0.79, 7.403], [-8.989, -1.918, 7.4], [-6.948, -7.266, 7.4], [-0.96, -1.918, 7.4], [-11.061, -1.164, 7.582], [-9.021, -6.511, 7.582], [-3.032, -1.164, 7.582], [-4.981, -6.474, 7.509], [-9.062, 4.22, 7.509], [-7.022, -1.127, 7.509], [-3.949, -9.185, 7.502], [-8.029, 1.51, 7.502], [-5.989, -3.837, 7.502], [-10.037, -3.823, 7.6], [-4.049, 1.525, 7.6], [-2.009, -3.823, 7.6], [-11.995, -3.05, 8.037], [-6.006, 2.297, 8.037], [-3.966, -3.05, 8.037], [-2.943, -5.715, 8.037], [-10.971, -5.715, 8.037], [-4.983, -0.368, 8.037], [-4.725, -7.934, 9.15], [-8.805, 2.761, 9.15], [-6.765, -2.587, 9.15], [-13.87, -5.287, 9.165], [-7.881, 0.061, 9.165], [-5.841, -5.287, 9.165], [-11.808, -4.519, 9.644], [-5.819, 0.828, 9.644], [-3.779, -4.519, 9.644], [-8.772, -1.941, 9.602], [-6.732, -7.289, 9.602], [-0.744, -1.941, 9.602], [-7.836, -4.395, 9.602], [-1.848, 0.952, 9.602], [-9.876, 0.952, 9.602], [-2.718, -7.163, 9.653], [-6.798, 3.532, 9.653], [-4.758, -1.815, 9.653], [-10.764, -1.044, 9.768], [-8.724, -6.391, 9.768], [-2.736, -1.044, 9.768], [-9.87, -3.766, 9.885], [-3.882, 1.582, 9.885], [-1.842, -3.766, 9.885], [-3.874, -6.075, 11.157], [-11.902, -6.08, 11.146], [-5.914, -0.732, 11.166], [-12.893, -3.382, 11.151], [-6.899, 1.96, 11.155], [-4.865, -3.384, 11.146], [-4.87, -8.024, 11.315], [-8.936, 2.667, 11.314], [-6.908, -2.685, 11.32], [-10.925, -2.559, 11.303], [-8.881, -7.924, 11.304], [-2.903, -2.564, 11.318], [-11.906, -0.012, 11.302], [-9.87, -5.37, 11.294], [-3.878, -0.022, 11.323], [-13.961, -5.27, 11.292], [-7.967, 0.076, 11.294], [-5.933, -5.273, 11.301], [-7.906, -4.551, 11.776], [-1.908, 0.805, 11.776], [-9.937, 0.805, 11.767], [-8.878, -1.846, 11.752], [-6.84, -7.208, 11.759], [-0.843, -1.852, 11.749], [-10.7, -4.07, 12.851], [-4.696, 1.255, 12.915], [-2.663, -4.064, 12.877], [-11.772, -1.412, 12.946], [-9.719, -6.786, 12.911], [-3.735, -1.443, 12.971], [-9.704, -0.664, 13.432], [-7.688, -6.049, 13.435], [-1.656, -0.689, 13.429], [-12.678, -3.348, 13.347], [-6.676, 1.97, 13.374], [-4.687, -3.393, 13.37], [-3.685, -5.894, 13.333], [-11.692, -5.94, 13.343], [-5.725, -0.606, 13.363], [-8.727, -3.278, 13.409], [-6.653, -8.634, 13.438], [-10.701, 2.062, 13.415], [-4.655, -7.89, 13.568], [-8.708, 2.793, 13.553], [-6.715, -2.574, 13.552], [-13.719, -5.258, 13.577], [-7.753, 0.13, 13.581], [-5.737, -5.249, 13.587], [-9.813, -2.181, 14.811], [-7.738, -7.58, 14.869], [-1.72, -2.195, 14.8], [-8.775, -4.868, 14.768], [-2.704, 0.462, 14.794], [-10.756, 0.516, 14.795], [-10.839, -4.145, 15.031], [-4.742, 1.097, 15.131], [-2.764, -4.082, 15.08], [-6.873, -4.126, 15.111], [-4.73, -9.46, 15.063], [-8.791, 1.256, 15.11], [-7.818, -1.472, 15.101], [-5.739, -6.783, 15.084], [-9.801, 3.891, 15.128], [-11.883, -1.36, 15.085], [-9.847, -6.793, 15.06], [-3.853, -1.465, 15.119], [-3.706, -5.965, 15.435], [-11.725, -5.978, 15.442], [-5.741, -0.721, 15.446], [-12.703, -3.236, 15.429], [-6.646, 1.999, 15.48], [-4.715, -3.359, 15.46], [-7.674, -8.055, 17.46], [-5.504, -3.905, 17.381], [-7.779, -5.344, 17.517], [-10.062, -6.624, 17.669], [-3.366, -0.088, 17.494], [-5.83, -1.175, 17.466], [-7.992, -2.746, 17.406], [-10.301, -3.966, 17.614], [-12.47, -5.496, 17.34], [-6.182, 1.467, 17.463], [-8.352, -0.066, 17.42], [-10.629, -1.311, 17.579], [-12.807, -2.847, 17.463], [-5.221, -9.253, 17.518], [-8.589, 2.622, 17.517], [-10.832, 1.332, 17.494], [-3.063, -5.485, 17.373], [-5.43, -6.638, 17.606], [-0.922, -1.256, 17.517], [-3.103, -2.756, 17.544], [-6.076, -8.014, 19.758], [-3.944, -4.038, 19.721], [-6.263, -5.309, 19.722], [-8.541, -6.726, 19.767], [-1.873, 0.009, 19.747], [-4.184, -1.344, 19.689], [-6.472, -2.651, 19.67], [-8.734, -4.047, 19.757], [-11.088, -5.336, 19.757], [-4.42, 1.314, 19.666], [-6.729, 0.016, 19.688], [-8.981, -1.378, 19.732], [-11.317, -2.673, 19.732], [-13.582, -4.054, 19.676], [-6.943, 2.681, 19.75], [-9.221, 1.305, 19.745], [-11.554, -0.01, 19.698], [-3.741, -6.738, 19.703], [-9.432, 4.002, 19.714], [-1.644, -2.684, 19.726], [-4.455, -8.071, 21.898], [-2.372, -4.06, 21.898], [-4.672, -5.397, 21.898], [-6.972, -6.734, 21.898], [-0.29, -0.05, 21.898], [-2.589, -1.386, 21.898], [-4.889, -2.723, 21.898], [-7.189, -4.06, 21.898], [-9.489, -5.397, 21.898], [-2.807, 1.287, 21.898], [-5.106, -0.05, 21.898], [-7.406, -1.386, 21.898], [-9.706, -2.723, 21.898], [-12.006, -4.06, 21.898], [-5.324, 2.624, 21.898], [-7.624, 1.287, 21.898], [-9.924, -0.05, 21.898], [-12.223, -1.386, 21.898], [-7.841, 3.961, 21.898], [-10.141, 2.624, 21.898], [-7.666, -8.071, 24.112], [-5.584, -4.06, 24.112], [-7.883, -5.397, 24.112], [-10.183, -6.734, 24.112], [-3.501, -0.05, 24.112], [-5.801, -1.387, 24.112], [-8.101, -2.723, 24.112], [-10.4, -4.06, 24.112], [-12.7, -5.397, 24.112], [-6.018, 1.287, 24.112], [-8.318, -0.05, 24.112], [-10.618, -1.387, 24.112], [-12.918, -2.723, 24.112], [-5.149, -9.408, 24.112], [-8.535, 2.624, 24.112], [-10.835, 1.287, 24.112], [-3.066, -5.397, 24.112], [-5.366, -6.734, 24.112], [-0.984, -1.387, 24.112], [-3.284, -2.723, 24.112]]}, "structure_relaxed_by_DFT": {"cell_angstrom": [[-10.068, 5.347, 0.0], [-3.948, -10.695, 0.0], [0.0, 0.0, 29.612]], "elements": ["N", "N", "N", "N", "N", "N", "Mo", "Mo", "Mo", "Mo", "Mo", "Mo", "Mo", "Mo", "Mo", "Mo", "Mo", "Mo", "N", "N", "N", "N", "N", "N", "N", "N", "N", "N", "N", "N", "Mo", "Mo", "Mo", "Mo", "Mo", "Mo", "Mo", "Mo", "Mo", "Mo", "Mo", "Mo", "N", "N", "N", "N", "N", "N", "N", "N", "N", "N", "N", "N", "Mo", "Mo", "Mo", "Mo", "Mo", "Mo", "Mo", "Mo", "Mo", "Mo", "Mo", "Mo", "N", "N", "N", "N", "N", "N", "N", "N", "N", "N", "N", "N", "Mo", "Mo", "Mo", "Mo", "Mo", "Mo", "Mo", "Mo", "Mo", "Mo", "Mo", "Mo", "N", "N", "N", "N", "N", "N", "N", "N", "N", "N", "N", "N", "Mo", "Mo", "Mo", "Mo", "Mo", "Mo", "Mo", "Mo", "Mo", "Mo", "Mo", "Mo", "N", "N", "N", "N", "N", "N", "N", "N", "N", "N", "N", "N", "Mo", "Mo", "Mo", "Mo", "Mo", "Mo", "Mo", "Mo", "Mo", "Mo", "Mo", "Mo", "N", "N", "N", "N", "N", "N", "Ir", "Ir", "Ir", "Ir", "Ir", "Ir", "Ir", "Ir", "Ir", "Ir", "Ir", "Ir", "Ir", "Ir", "Ir", "Ir", "Ir", "Ir", "Ir", "Ir", "Ir", "Ir", "Ir", "Ir", "Ir", "Ir", "Ir", "Ir", "Ir", "Ir", "Ir", "Ir", "Ir", "Ir", "Ir", "Ir", "Ir", "Ir", "Ir", "Ir", "Ir", "Ir", "Ir", "Ir", "Ir", "Ir", "Ir", "Ir", "Ir", "Ir", "Ir", "Ir", "Ir", "Ir", "Ir", "Ir", "Ir", "Ir", "Ir", "Ir", "Ir", "Ir", "Ir", "Ir", "Ir", "Ir", "Ir", "Ir", "Ir", "Ir", "Ir", "Ir", "Ir", "Ir", "Ir", "Ir", "Ir", "Ir", "Ir", "Ir"], "positions_angstrom": [[-11.019, -1.142, 5.5], [-8.979, -6.489, 5.5], [-2.991, -1.142, 5.5], [-10.013, -3.822, 5.52], [-4.025, 1.526, 5.52], [-1.985, -3.822, 5.52], [-7.929, -3.026, 5.948], [-5.889, -8.374, 5.948], [-9.969, 2.321, 5.948], [-2.791, -5.67, 5.96], [-10.819, -5.67, 5.96], [-4.831, -0.323, 5.96], [-11.844, -2.978, 5.959], [-5.856, 2.369, 5.959], [-3.816, -2.978, 5.959], [-8.965, -0.358, 5.964], [-6.925, -5.705, 5.964], [-0.937, -0.358, 5.964], [-12.954, -4.945, 6.04], [-6.966, 0.403, 6.04], [-4.926, -4.945, 6.04], [-3.917, -7.618, 6.036], [-7.997, 3.076, 6.036], [-5.957, -2.271, 6.036], [-7.985, -4.558, 7.403], [-1.997, 0.79, 7.403], [-10.025, 0.79, 7.403], [-8.989, -1.918, 7.4], [-6.948, -7.266, 7.4], [-0.96, -1.918, 7.4], [-11.061, -1.164, 7.582], [-9.021, -6.511, 7.582], [-3.032, -1.164, 7.582], [-4.981, -6.474, 7.509], [-9.062, 4.22, 7.509], [-7.022, -1.127, 7.509], [-3.949, -9.185, 7.502], [-8.029, 1.51, 7.502], [-5.989, -3.837, 7.502], [-10.037, -3.823, 7.6], [-4.049, 1.525, 7.6], [-2.009, -3.823, 7.6], [-11.995, -3.05, 8.037], [-6.006, 2.297, 8.037], [-3.966, -3.05, 8.037], [-2.943, -5.715, 8.037], [-10.971, -5.715, 8.037], [-4.983, -0.368, 8.037], [-4.725, -7.934, 9.15], [-8.805, 2.761, 9.15], [-6.765, -2.587, 9.15], [-13.87, -5.287, 9.165], [-7.881, 0.061, 9.165], [-5.841, -5.287, 9.165], [-11.808, -4.519, 9.644], [-5.819, 0.828, 9.644], [-3.779, -4.519, 9.644], [-8.772, -1.941, 9.602], [-6.732, -7.289, 9.602], [-0.744, -1.941, 9.602], [-7.836, -4.395, 9.602], [-1.848, 0.952, 9.602], [-9.876, 0.952, 9.602], [-2.718, -7.163, 9.653], [-6.798, 3.532, 9.653], [-4.758, -1.815, 9.653], [-10.764, -1.044, 9.768], [-8.724, -6.391, 9.768], [-2.736, -1.044, 9.768], [-9.87, -3.766, 9.885], [-3.882, 1.582, 9.885], [-1.842, -3.766, 9.885], [-3.874, -6.075, 11.138], [-11.903, -6.09, 11.126], [-5.912, -0.744, 11.139], [-12.882, -3.369, 11.145], [-6.883, 1.96, 11.143], [-4.852, -3.372, 11.128], [-4.841, -8.035, 11.322], [-8.894, 2.642, 11.325], [-6.886, -2.707, 11.328], [-10.93, -2.557, 11.314], [-8.88, -7.928, 11.312], [-2.903, -2.563, 11.329], [-11.914, -0.012, 11.303], [-9.873, -5.37, 11.294], [-3.883, -0.024, 11.33], [-13.95, -5.258, 11.296], [-7.946, 0.076, 11.305], [-5.91, -5.246, 11.329], [-7.906, -4.557, 11.775], [-1.903, 0.81, 11.761], [-9.934, 0.796, 11.75], [-8.86, -1.858, 11.759], [-6.829, -7.208, 11.752], [-0.824, -1.85, 11.738], [-10.72, -4.079, 12.82], [-4.716, 1.256, 12.903], [-2.667, -4.084, 12.867], [-11.79, -1.409, 12.932], [-9.731, -6.795, 12.891], [-3.748, -1.453, 12.963], [-9.726, -0.614, 13.416], [-7.696, -6.069, 13.421], [-1.658, -0.677, 13.41], [-12.693, -3.355, 13.325], [-6.7, 1.949, 13.328], [-4.715, -3.459, 13.32], [-3.71, -5.904, 13.31], [-11.7, -5.939, 13.305], [-5.77, -0.596, 13.325], [-8.711, -3.314, 13.419], [-6.652, -8.637, 13.42], [-10.683, 2.02, 13.388], [-4.656, -7.902, 13.564], [-8.707, 2.796, 13.544], [-6.716, -2.592, 13.534], [-13.708, -5.255, 13.542], [-7.774, 0.132, 13.545], [-5.764, -5.265, 13.574], [-9.815, -2.178, 14.73], [-7.747, -7.616, 14.911], [-1.709, -2.203, 14.723], [-8.81, -4.908, 14.719], [-2.715, 0.449, 14.748], [-10.779, 0.531, 14.825], [-10.858, -4.121, 14.976], [-4.723, 1.047, 15.116], [-2.762, -4.035, 15.08], [-6.883, -4.121, 15.091], [-4.737, -9.481, 15.034], [-8.798, 1.275, 15.103], [-7.82, -1.482, 15.056], [-5.751, -6.802, 15.065], [-9.804, 3.912, 15.102], [-11.874, -1.392, 15.062], [-9.875, -6.852, 15.006], [-3.84, -1.496, 15.128], [-3.704, -5.967, 15.407], [-11.69, -5.939, 15.426], [-5.734, -0.757, 15.413], [-12.697, -3.232, 15.427], [-6.666, 1.974, 15.435], [-4.762, -3.388, 15.413], [-7.629, -8.028, 17.352], [-5.461, -3.891, 17.338], [-7.749, -5.33, 17.454], [-10.024, -6.59, 17.61], [-3.352, -0.09, 17.393], [-5.819, -1.16, 17.419], [-7.964, -2.732, 17.365], [-10.308, -3.944, 17.543], [-12.434, -5.507, 17.318], [-6.144, 1.49, 17.404], [-8.307, -0.064, 17.37], [-10.602, -1.316, 17.481], [-12.788, -2.851, 17.436], [-5.21, -9.227, 17.468], [-8.558, 2.624, 17.46], [-10.796, 1.337, 17.376], [-3.039, -5.452, 17.322], [-5.396, -6.612, 17.55], [-0.899, -1.207, 17.43], [-3.061, -2.734, 17.46], [-6.058, -7.994, 19.68], [-3.904, -4.037, 19.645], [-6.246, -5.301, 19.662], [-8.495, -6.726, 19.681], [-1.849, 0.019, 19.673], [-4.16, -1.334, 19.611], [-6.456, -2.638, 19.621], [-8.702, -4.05, 19.666], [-11.083, -5.316, 19.694], [-4.39, 1.317, 19.586], [-6.709, 0.037, 19.629], [-8.963, -1.376, 19.654], [-11.305, -2.655, 19.658], [-13.558, -4.047, 19.63], [-6.916, 2.698, 19.681], [-9.199, 1.311, 19.659], [-11.525, 0.005, 19.619], [-3.7, -6.737, 19.639], [-9.418, 4.008, 19.642], [-1.613, -2.673, 19.646], [-4.43, -8.069, 21.827], [-2.347, -4.058, 21.827], [-4.647, -5.395, 21.827], [-6.947, -6.732, 21.827], [-0.264, -0.048, 21.827], [-2.564, -1.384, 21.827], [-4.864, -2.721, 21.827], [-7.164, -4.058, 21.827], [-9.464, -5.395, 21.827], [-2.781, 1.289, 21.827], [-5.081, -0.048, 21.827], [-7.381, -1.384, 21.827], [-9.681, -2.721, 21.827], [-11.981, -4.058, 21.827], [-5.298, 2.626, 21.827], [-7.598, 1.289, 21.827], [-9.898, -0.048, 21.827], [-12.198, -1.384, 21.827], [-7.816, 3.963, 21.827], [-10.115, 2.626, 21.827], [-7.641, -8.069, 24.041], [-5.558, -4.058, 24.041], [-7.858, -5.395, 24.041], [-10.158, -6.732, 24.041], [-3.476, -0.048, 24.041], [-5.776, -1.384, 24.041], [-8.075, -2.721, 24.041], [-10.375, -4.058, 24.041], [-12.675, -5.395, 24.041], [-5.993, 1.289, 24.041], [-8.293, -0.048, 24.041], [-10.592, -1.384, 24.041], [-12.892, -2.721, 24.041], [-5.124, -9.406, 24.041], [-8.51, 2.626, 24.041], [-10.81, 1.289, 24.041], [-3.041, -5.395, 24.041], [-5.341, -6.732, 24.041], [-0.958, -1.384, 24.041], [-3.258, -2.721, 24.041]]}, "notes_on_the_results": {"warnings": ["By PET-MAD's energies of known phases, these two would react, by 0.09 eV an atom. This is their contact before any new phase has grown."]}, "run_times": ["search of a film's placings with PET-MAD (224 atoms): 177 s on 16 vCPUs (AMD EPYC).", "r²SCAN+rVV10 relaxation of a slab, 5 runs (80 to 224 atoms): 97 to 692 s each on 16 vCPUs (AMD EPYC, Intel Xeon)."]}